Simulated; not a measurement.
{"material": "amorphous Zr₀.₈Mg₀.₂O₁.₈ on GaN", "family": "amorphous insulators on GaN and silicon carbide", "design": {"channel": "GaN", "host": "Zr", "guest": "Mg", "share": 0.2, "nitrogen": 0}, "what": "one periodic stack of amorphous Zr₀.₈Mg₀.₂O₁.₈ and GaN(0001), with two interfaces", "formula": "Ga120Mg8Zr32H18N120O81", "method": "Quenched from the melt with the learned potential PET-MAD, and partly relaxed in r²SCAN with the channel's inner planes held. The barriers use this stack's line-up, HSE06 edges for the channel, and dielectric-dependent PBE0 edges for the vibrating glass. The channel is two mirrored halves, whose backs are capped with hydrogen and face each other across a gap.", "check_against_measurements": {"summary": "Barriers for holes were compared with 18 photoemission values from three groups, mostly of simple oxides on GaN. A change of insulator within one group's values was 0.63 eV off, against 1.03 eV for predicting no change, but among the metal oxides alone it was hardly better than predicting no change. Barriers for electrons failed the same check (1.6 eV off, no better than no change), and oxynitrides, the interface's own dipole and the other properties are unchecked.", "properties": {"barrier for holes": {"bar": "missed, with an error in a change of 0.63 eV, where 0.5 was allowed and predicting no change gives 1.03", "least_change_taken_as_resolved": "0.65 eV"}}, "failed": {"barrier for electrons": "an error in a change of 1.63 eV, against a bar of 0.50 and 1.60 for predicting no change"}}, "known_limit": "Against 12 measured cases on GaN and SiC, ten of this method's conduction edges were within about 0.8 eV, as often high as low. MgO's was about 3 eV too low, and that of an oxide of Al and Ti 1.5 eV too high. So a change in the barrier for electrons between insulators was no better than predicting none.", "caveats": ["By our own rule, a cell is partly crystallised if its cations' strongest Bragg peak is over half a perfect crystal's. Glassy ones have 0.15 to 0.4 of it, and some lie between.", "The hybrid's gaps of these glasses can miss those of real films by about 2 eV either way. Silica's is 9.9 eV against a measured 8.9 (Afanas'ev and Stesmans, 2000), and MgO's barriers on GaN are 2.3 eV for holes and 0.1 for electrons, against a measured 1.2 and 2.8 (Supardan and colleagues, 2019)."], "against_photoemission": "This very pair wasn't compared. In the check's ZrO₂ on GaN, the insulator's conduction edge over the channel's valence edge is 0.32 eV below one group's measured value, and the barrier for holes is 0.75 eV above one group's measured value. This design may miss by another amount.", "quench_ps": 13.8, "partly_crystallised": false, "strongest_bragg_peak_of_the_cations": 0.289, "barriers_ev": {"electrons": 1.947, "holes": 0.776}, "r2scan_gap_at_one_k_point_ev": 1.977, "largest_force_left_ev_angstrom": 0.069, "structure_from_learned_potential": {"lattice_angstrom": [[9.567, 5.524, 0.0], [-9.567, 5.524, 0.0], [0.0, 0.0, 46.663]], "sites_fractional": [["Ga", 0.0003, 0.5005, 0.6018], ["Ga", 0.1677, 0.8346, 0.6014], ["Ga", 0.0003, 0.9999, 0.6014], ["Ga", 0.1685, 0.3346, 0.6006], ["Ga", 0.3358, 0.6683, 0.6009], ["Ga", 0.3335, 0.1674, 0.6012], ["Ga", 0.5019, 0.4994, 0.6004], ["Ga", 0.668, 0.8343, 0.6014], ["Ga", 0.5009, 0.0, 0.6018], ["Ga", 0.667, 0.3334, 0.6003], ["Ga", 0.8337, 0.6663, 0.6027], ["Ga", 0.8314, 0.1666, 0.6012], ["N", 0.1685, 0.6686, 0.5878], ["N", 0.334, 0.0004, 0.5881], ["N", 0.1656, 0.1657, 0.5873], ["N", 0.3347, 0.5013, 0.5875], ["N", 0.5018, 0.8334, 0.5873], ["N", 0.4989, 0.3322, 0.587], ["N", 0.6685, 0.6675, 0.5879], ["N", 0.8342, 0.0, 0.5877], ["N", 0.6665, 0.1667, 0.5873], ["N", 0.836, 0.5026, 0.5876], ["N", 0.0002, 0.8329, 0.5884], ["N", 0.9999, 0.3338, 0.5881], ["Ga", 0.1669, 0.6669, 0.5458], ["Ga", 0.3336, 0.0001, 0.5459], ["Ga", 0.1664, 0.1663, 0.5456], ["Ga", 0.3336, 0.5003, 0.5456], ["Ga", 0.5004, 0.8334, 0.5457], ["Ga", 0.4997, 0.333, 0.5454], ["Ga", 0.6673, 0.667, 0.5459], ["Ga", 0.8335, 0.9999, 0.5458], ["Ga", 0.6666, 0.1665, 0.5456], ["Ga", 0.834, 0.5009, 0.5459], ["Ga", 0.9998, 0.833, 0.546], ["Ga", 0.9998, 0.3335, 0.5459], ["N", 0.0, 0.5, 0.5319], ["N", 0.1667, 0.8333, 0.5319], ["N", 0.0, 0.0, 0.5319], ["N", 0.1667, 0.3333, 0.5319], ["N", 0.3333, 0.6667, 0.5319], ["N", 0.3333, 0.1667, 0.5319], ["N", 0.5, 0.5, 0.5319], ["N", 0.6667, 0.8333, 0.5319], ["N", 0.5, 0.0, 0.5319], ["N", 0.6667, 0.3333, 0.5319], ["N", 0.8333, 0.6667, 0.5319], ["N", 0.8333, 0.1667, 0.5319], ["Ga", 0.0, 0.5, 0.49], ["Ga", 0.1667, 0.8333, 0.49], ["Ga", 0.0, 0.0, 0.49], ["Ga", 0.1667, 0.3333, 0.49], ["Ga", 0.3333, 0.6667, 0.49], ["Ga", 0.3333, 0.1667, 0.49], ["Ga", 0.5, 0.5, 0.49], ["Ga", 0.6667, 0.8333, 0.49], ["Ga", 0.5, 0.0, 0.49], ["Ga", 0.6667, 0.3333, 0.49], ["Ga", 0.8333, 0.6667, 0.49], ["Ga", 0.8333, 0.1667, 0.49], ["N", 0.1667, 0.6667, 0.4762], ["N", 0.3333, 1.0, 0.4762], ["N", 0.1667, 0.1667, 0.4762], ["N", 0.3333, 0.5, 0.4762], ["N", 0.5, 0.8333, 0.4762], ["N", 0.5, 0.3333, 0.4762], ["N", 0.6667, 0.6667, 0.4762], ["N", 0.8333, 1.0, 0.4762], ["N", 0.6667, 0.1667, 0.4762], ["N", 0.8333, 0.5, 0.4762], ["N", 0.0, 0.8333, 0.4762], ["N", 1.0, 0.3333, 0.4762], ["Ga", 0.1667, 0.6667, 0.4343], ["Ga", 0.3333, 1.0, 0.4343], ["Ga", 0.1667, 0.1667, 0.4343], ["Ga", 0.3333, 0.5, 0.4343], ["Ga", 0.5, 0.8333, 0.4343], ["Ga", 0.5, 0.3333, 0.4343], ["Ga", 0.6667, 0.6667, 0.4343], ["Ga", 0.8333, 1.0, 0.4343], ["Ga", 0.6667, 0.1667, 0.4343], ["Ga", 0.8333, 0.5, 0.4343], ["Ga", 0.0, 0.8333, 0.4343], ["Ga", 1.0, 0.3333, 0.4343], ["N", 0.0, 0.5, 0.4206], ["N", 0.1667, 0.8333, 0.4206], ["N", 0.0, 0.0, 0.4206], ["N", 0.1667, 0.3333, 0.4206], ["N", 0.3333, 0.6667, 0.4206], ["N", 0.3333, 0.1667, 0.4206], ["N", 0.5, 0.5, 0.4206], ["N", 0.6667, 0.8333, 0.4206], ["N", 0.5, 0.0, 0.4206], ["N", 0.6667, 0.3333, 0.4206], ["N", 0.8333, 0.6667, 0.4206], ["N", 0.8333, 0.1667, 0.4206], ["Ga", 0.0, 0.5, 0.3786], ["Ga", 0.1667, 0.8333, 0.3786], ["Ga", 0.0, 0.0, 0.3786], ["Ga", 0.1667, 0.3333, 0.3786], ["Ga", 0.3333, 0.6667, 0.3786], ["Ga", 0.3333, 0.1667, 0.3786], ["Ga", 0.5, 0.5, 0.3786], ["Ga", 0.6667, 0.8333, 0.3786], ["Ga", 0.5, 0.0, 0.3786], ["Ga", 0.6667, 0.3333, 0.3786], ["Ga", 0.8333, 0.6667, 0.3786], ["Ga", 0.8333, 0.1667, 0.3786], ["N", 0.1667, 0.6667, 0.3649], ["N", 0.3333, 1.0, 0.3649], ["N", 0.1667, 0.1667, 0.3649], ["N", 0.3333, 0.5, 0.3649], ["N", 0.5, 0.8333, 0.3649], ["N", 0.5, 0.3333, 0.3649], ["N", 0.6667, 0.6667, 0.3649], ["N", 0.8333, 1.0, 0.3649], ["N", 0.6667, 0.1667, 0.3649], ["N", 0.8333, 0.5, 0.3649], ["N", 0.0, 0.8333, 0.3649], ["N", 1.0, 0.3333, 0.3649], ["H", 0.3333, 1.0, 0.3431], ["H", 0.1667, 0.1667, 0.3431], ["H", 0.3333, 0.5, 0.3431], ["H", 0.5, 0.8333, 0.3431], ["H", 0.6667, 0.6667, 0.3431], ["H", 0.6667, 0.1667, 0.3431], ["H", 0.8333, 0.5, 0.3431], ["H", 0.0, 0.8333, 0.3431], ["H", 1.0, 0.3333, 0.3431], ["Ga", 0.0012, 0.4994, 0.0069], ["Ga", 0.1631, 0.8358, 0.9959], ["Ga", 0.0073, 0.0042, 0.9969], ["Ga", 0.1754, 0.3394, 0.9995], ["Ga", 0.336, 0.6715, 0.9999], ["Ga", 0.3358, 0.1662, 0.9981], ["Ga", 0.5014, 0.5016, 0.0023], ["Ga", 0.6666, 0.8384, 0.0067], ["Ga", 0.5062, 0.0011, 0.0022], ["Ga", 0.6694, 0.3323, 0.9996], ["Ga", 0.8342, 0.6676, 0.9985], ["Ga", 0.8332, 0.1716, 0.9983], ["N", 0.1674, 0.671, 0.0122], ["N", 0.3338, 0.9962, 0.0124], ["N", 0.1708, 0.1702, 0.0132], ["N", 0.3365, 0.5062, 0.0144], ["N", 0.4978, 0.8304, 0.0165], ["N", 0.5025, 0.3333, 0.0134], ["N", 0.6701, 0.6707, 0.014], ["N", 0.838, 0.0052, 0.012], ["N", 0.6709, 0.1705, 0.0147], ["N", 0.8346, 0.5014, 0.0141], ["N", 0.9987, 0.8351, 0.0126], ["N", 0.005, 0.3342, 0.0142], ["Ga", 0.1685, 0.6697, 0.0557], ["Ga", 0.3326, 0.9994, 0.0548], ["Ga", 0.1676, 0.167, 0.0549], ["Ga", 0.3332, 0.5006, 0.0559], ["Ga", 0.4987, 0.8327, 0.0575], ["Ga", 0.4996, 0.3318, 0.0554], ["Ga", 0.6675, 0.6662, 0.0564], ["Ga", 0.8366, 0.0027, 0.0554], ["Ga", 0.6678, 0.1677, 0.0559], ["Ga", 0.8318, 0.5, 0.0563], ["Ga", 0.0002, 0.834, 0.0545], ["Ga", 0.0009, 0.3319, 0.0562], ["N", 0.0, 0.5, 0.0694], ["N", 0.1667, 0.8333, 0.0694], ["N", 0.0, 0.0, 0.0694], ["N", 0.1667, 0.3333, 0.0694], ["N", 0.3333, 0.6667, 0.0694], ["N", 0.3333, 0.1667, 0.0694], ["N", 0.5, 0.5, 0.0694], ["N", 0.6667, 0.8333, 0.0694], ["N", 0.5, 0.0, 0.0694], ["N", 0.6667, 0.3333, 0.0694], ["N", 0.8333, 0.6667, 0.0694], ["N", 0.8333, 0.1667, 0.0694], ["Ga", 0.0, 0.5, 0.1113], ["Ga", 0.1667, 0.8333, 0.1113], ["Ga", 0.0, 0.0, 0.1113], ["Ga", 0.1667, 0.3333, 0.1113], ["Ga", 0.3333, 0.6667, 0.1113], ["Ga", 0.3333, 0.1667, 0.1113], ["Ga", 0.5, 0.5, 0.1113], ["Ga", 0.6667, 0.8333, 0.1113], ["Ga", 0.5, 0.0, 0.1113], ["Ga", 0.6667, 0.3333, 0.1113], ["Ga", 0.8333, 0.6667, 0.1113], ["Ga", 0.8333, 0.1667, 0.1113], ["N", 0.1667, 0.6667, 0.125], ["N", 0.3333, 1.0, 0.125], ["N", 0.1667, 0.1667, 0.125], ["N", 0.3333, 0.5, 0.125], ["N", 0.5, 0.8333, 0.125], ["N", 0.5, 0.3333, 0.125], ["N", 0.6667, 0.6667, 0.125], ["N", 0.8333, 1.0, 0.125], ["N", 0.6667, 0.1667, 0.125], ["N", 0.8333, 0.5, 0.125], ["N", 0.0, 0.8333, 0.125], ["N", 1.0, 0.3333, 0.125], ["Ga", 0.1667, 0.6667, 0.167], ["Ga", 0.3333, 1.0, 0.167], ["Ga", 0.1667, 0.1667, 0.167], ["Ga", 0.3333, 0.5, 0.167], ["Ga", 0.5, 0.8333, 0.167], ["Ga", 0.5, 0.3333, 0.167], ["Ga", 0.6667, 0.6667, 0.167], ["Ga", 0.8333, 1.0, 0.167], ["Ga", 0.6667, 0.1667, 0.167], ["Ga", 0.8333, 0.5, 0.167], ["Ga", 0.0, 0.8333, 0.167], ["Ga", 1.0, 0.3333, 0.167], ["N", 0.0, 0.5, 0.1807], ["N", 0.1667, 0.8333, 0.1807], ["N", 0.0, 0.0, 0.1807], ["N", 0.1667, 0.3333, 0.1807], ["N", 0.3333, 0.6667, 0.1807], ["N", 0.3333, 0.1667, 0.1807], ["N", 0.5, 0.5, 0.1807], ["N", 0.6667, 0.8333, 0.1807], ["N", 0.5, 0.0, 0.1807], ["N", 0.6667, 0.3333, 0.1807], ["N", 0.8333, 0.6667, 0.1807], ["N", 0.8333, 0.1667, 0.1807], ["Ga", 0.0, 0.5, 0.2226], ["Ga", 0.1667, 0.8333, 0.2226], ["Ga", 0.0, 0.0, 0.2226], ["Ga", 0.1667, 0.3333, 0.2226], ["Ga", 0.3333, 0.6667, 0.2226], ["Ga", 0.3333, 0.1667, 0.2226], ["Ga", 0.5, 0.5, 0.2226], ["Ga", 0.6667, 0.8333, 0.2226], ["Ga", 0.5, 0.0, 0.2226], ["Ga", 0.6667, 0.3333, 0.2226], ["Ga", 0.8333, 0.6667, 0.2226], ["Ga", 0.8333, 0.1667, 0.2226], ["N", 0.1667, 0.6667, 0.2363], ["N", 0.3333, 1.0, 0.2363], ["N", 0.1667, 0.1667, 0.2363], ["N", 0.3333, 0.5, 0.2363], ["N", 0.5, 0.8333, 0.2363], ["N", 0.5, 0.3333, 0.2363], ["N", 0.6667, 0.6667, 0.2363], ["N", 0.8333, 1.0, 0.2363], ["N", 0.6667, 0.1667, 0.2363], ["N", 0.8333, 0.5, 0.2363], ["N", 0.0, 0.8333, 0.2363], ["N", 1.0, 0.3333, 0.2363], ["H", 0.3333, 1.0, 0.2582], ["H", 0.1667, 0.1667, 0.2582], ["H", 0.3333, 0.5, 0.2582], ["H", 0.5, 0.8333, 0.2582], ["H", 0.6667, 0.6667, 0.2582], ["H", 0.6667, 0.1667, 0.2582], ["H", 0.8333, 0.5, 0.2582], ["H", 0.0, 0.8333, 0.2582], ["H", 1.0, 0.3333, 0.2582], ["Zr", 0.4185, 0.7299, 0.7916], ["Zr", 0.9971, 0.8012, 0.8589], ["O", 0.1632, 0.6375, 0.7043], ["O", 0.3195, 0.4448, 0.7409], ["O", 0.1749, 0.3238, 0.6403], ["O", 0.0344, 0.0317, 0.9581], ["O", 0.3564, 0.9495, 0.9178], ["O", 0.5795, 0.5067, 0.745], ["O", 0.8727, 0.2173, 0.9607], ["O", 0.7323, 0.6455, 0.797], ["O", 0.1268, 0.8295, 0.9572], ["Zr", 0.2984, 0.3257, 0.8855], ["O", 0.4593, 0.7287, 0.7483], ["Zr", 0.4903, 0.1616, 0.7129], ["O", 0.0167, 0.321, 0.6927], ["O", 0.8024, 0.9142, 0.8851], ["Zr", 0.1896, 0.0126, 0.9312], ["O", 0.8319, 0.1502, 0.6408], ["O", 0.2212, 0.2452, 0.7947], ["O", 0.3544, 0.6947, 0.9601], ["O", 0.547, 0.6571, 0.8529], ["O", 0.6404, 0.3273, 0.9067], ["Zr", 0.8824, 0.3086, 0.7785], ["O", 0.5066, 0.3344, 0.6889], ["O", 0.9982, 0.6112, 0.8576], ["Zr", 0.5405, 0.1998, 0.8181], ["O", 0.552, 0.3698, 0.7938], ["Mg", 0.783, 0.8253, 0.7804], ["Zr", 0.6971, 0.4842, 0.6678], ["O", 0.1131, 0.3036, 0.8602], ["Zr", 0.0748, 0.6512, 0.7439], ["Zr", 0.65, 0.9969, 0.6672], ["Zr", 0.4916, 0.1257, 0.8934], ["O", 0.2479, 0.5971, 0.8208], ["O", 0.8953, 0.6617, 0.7421], ["Zr", 0.1273, 0.0298, 0.8065], ["O", 0.0262, 0.3212, 0.8042], ["O", 0.4742, 0.4694, 0.9092], ["Mg", 0.0444, 0.4167, 0.8862], ["Zr", 0.3625, 0.5374, 0.9372], ["O", 0.5619, 0.8333, 0.696], ["O", 0.5766, 0.9774, 0.9685], ["O", 0.0545, 0.8449, 0.9006], ["O", 0.7106, 0.2204, 0.8032], ["O", 0.1983, 0.3703, 0.9604], ["O", 0.155, 0.8677, 0.7452], ["Mg", 0.0341, 0.2009, 0.9424], ["O", 0.3344, 0.0169, 0.692], ["O", 0.8278, 0.4642, 0.6932], ["O", 0.002, 0.8717, 0.693], ["O", 0.7579, 0.6065, 0.9064], ["Zr", 0.6544, 0.9419, 0.7426], ["O", 0.3377, 0.673, 0.6413], ["Mg", 0.9731, 0.8675, 0.7362], ["O", 0.1691, 0.8346, 0.6427], ["Zr", 0.516, 0.6204, 0.7223], ["Zr", 0.3356, 0.95, 0.768], ["O", 0.5142, 0.9901, 0.6403], ["O", 0.2298, 0.7183, 0.7736], ["O", 0.9852, 0.9484, 0.7772], ["Zr", 0.7984, 0.2783, 0.9252], ["O", 0.6683, 0.8325, 0.6418], ["O", 0.3295, 0.1402, 0.9597], ["O", 0.6337, 0.3871, 0.8458], ["Zr", 0.8468, 0.3154, 0.7129], ["O", 0.4251, 0.5274, 0.7987], ["O", 0.3657, 0.5177, 0.6887], ["O", 0.8417, 0.0109, 0.6854], ["O", 0.498, 0.4967, 0.6403], ["O", 0.6421, 0.8782, 0.7843], ["O", 0.9341, 0.5259, 0.7861], ["O", 0.233, 0.4625, 0.9041], ["O", 0.8373, 0.3226, 0.8752], ["O", 0.8239, 0.6719, 0.6429], ["O", 0.7519, 0.8268, 0.7375], ["O", 0.8141, 0.1491, 0.747], ["Zr", 0.1786, 0.9998, 0.6685], ["O", 0.3837, 0.1824, 0.7453], ["Zr", 0.4889, 0.8898, 0.9331], ["O", 0.4351, 0.9121, 0.8003], ["O", 0.106, 0.838, 0.8216], ["Zr", 0.5839, 0.5316, 0.8264], ["Mg", 0.4981, 0.667, 0.6604], ["O", 0.3714, 0.3715, 0.8464], ["Zr", 0.7477, 0.5135, 0.7665], ["O", 0.5285, 0.7392, 0.917], ["Mg", 0.0947, 0.646, 0.815], ["Zr", 0.2189, 0.4012, 0.8207], ["Zr", 0.3872, 0.3467, 0.766], ["Zr", 0.3459, 0.3409, 0.666], ["O", 0.6823, 0.3336, 0.9603], ["O", 0.4987, 0.0122, 0.7414], ["O", 0.9433, 0.2292, 0.9086], ["Zr", 0.0027, 0.1803, 0.6647], ["O", 0.174, 0.1744, 0.6857], ["O", 0.6736, 0.3534, 0.6385], ["O", 0.9278, 0.492, 0.9184], ["O", 0.3404, 0.1724, 0.8993], ["O", 0.3358, 0.0844, 0.7989], ["O", 0.4841, 0.0864, 0.8536], ["Zr", 0.7988, 0.476, 0.8741], ["Mg", 0.9647, 0.6874, 0.9309], ["Zr", 0.9645, 0.1046, 0.8782], ["O", 0.999, 0.9927, 0.6421], ["O", 0.0164, 0.4337, 0.7421], ["Zr", 0.8267, 0.827, 0.6708], ["O", 0.7894, 0.6716, 0.8551], ["O", 0.6317, 0.075, 0.913], ["Zr", 0.1756, 0.6684, 0.6614], ["O", 0.8074, 0.6304, 0.9603], ["O", 0.6601, 0.6482, 0.6871], ["O", 0.3162, 0.1654, 0.6408], ["O", 0.1109, 0.1376, 0.9063], ["O", 0.6658, 0.1505, 0.6957], ["Mg", 0.1827, 0.4597, 0.7157], ["O", 0.0359, 0.0131, 0.8462], ["Zr", 0.6381, 0.4694, 0.9376], ["O", 0.5047, 0.5068, 0.9629], ["O", 0.0243, 0.5215, 0.641], ["O", 0.7321, 0.3407, 0.7465], ["Zr", 0.6594, 0.7124, 0.8871]]}, "structure_after_r2scan": {"lattice_angstrom": [[9.567, 5.524, 0.0], [-9.567, 5.524, 0.0], [0.0, 0.0, 46.663]], "sites_fractional": [["Ga", 0.9994, 0.4995, 0.6016], ["Ga", 0.1666, 0.8334, 0.6018], ["Ga", 0.999, 0.9985, 0.6016], ["Ga", 0.1668, 0.3328, 0.6008], ["Ga", 0.3342, 0.6672, 0.6009], ["Ga", 0.3319, 0.1657, 0.6016], ["Ga", 0.4999, 0.4975, 0.6006], ["Ga", 0.6664, 0.8328, 0.6013], ["Ga", 0.4998, 0.9987, 0.6016], ["Ga", 0.6656, 0.3323, 0.6004], ["Ga", 0.8321, 0.6645, 0.6026], ["Ga", 0.8302, 0.1651, 0.6013], ["N", 0.1675, 0.6681, 0.5878], ["N", 0.3326, 0.9992, 0.5882], ["N", 0.1645, 0.1644, 0.5873], ["N", 0.333, 0.4999, 0.5875], ["N", 0.5005, 0.832, 0.5872], ["N", 0.4971, 0.3306, 0.5871], ["N", 0.6668, 0.6657, 0.5878], ["N", 0.8331, 0.9987, 0.5877], ["N", 0.6657, 0.1658, 0.5873], ["N", 0.8347, 0.5014, 0.5876], ["N", 0.9992, 0.8315, 0.5885], ["N", 0.9989, 0.3326, 0.5881], ["Ga", 0.1669, 0.6671, 0.5459], ["Ga", 0.3334, 0.0, 0.5461], ["Ga", 0.1664, 0.1662, 0.5458], ["Ga", 0.3333, 0.5001, 0.5457], ["Ga", 0.5003, 0.8332, 0.5457], ["Ga", 0.4993, 0.3327, 0.5456], ["Ga", 0.667, 0.6667, 0.546], ["Ga", 0.8334, 0.9998, 0.5459], ["Ga", 0.6666, 0.1665, 0.5457], ["Ga", 0.8339, 0.5008, 0.546], ["Ga", 0.9998, 0.8329, 0.5462], ["Ga", 0.9998, 0.3333, 0.546], ["N", 0.0, 0.5, 0.5319], ["N", 0.1667, 0.8333, 0.5319], ["N", 0.0, 0.0, 0.5319], ["N", 0.1667, 0.3333, 0.5319], ["N", 0.3333, 0.6667, 0.5319], ["N", 0.3333, 0.1667, 0.5319], ["N", 0.5, 0.5, 0.5319], ["N", 0.6667, 0.8333, 0.5319], ["N", 0.5, 0.0, 0.5319], ["N", 0.6667, 0.3333, 0.5319], ["N", 0.8333, 0.6667, 0.5319], ["N", 0.8333, 0.1667, 0.5319], ["Ga", 0.0, 0.5, 0.49], ["Ga", 0.1667, 0.8333, 0.49], ["Ga", 0.0, 0.0, 0.49], ["Ga", 0.1667, 0.3333, 0.49], ["Ga", 0.3333, 0.6667, 0.49], ["Ga", 0.3333, 0.1667, 0.49], ["Ga", 0.5, 0.5, 0.49], ["Ga", 0.6667, 0.8333, 0.49], ["Ga", 0.5, 0.0, 0.49], ["Ga", 0.6667, 0.3333, 0.49], ["Ga", 0.8333, 0.6667, 0.49], ["Ga", 0.8333, 0.1667, 0.49], ["N", 0.1667, 0.6667, 0.4762], ["N", 0.3333, 1.0, 0.4762], ["N", 0.1667, 0.1667, 0.4762], ["N", 0.3333, 0.5, 0.4762], ["N", 0.5, 0.8333, 0.4762], ["N", 0.5, 0.3333, 0.4762], ["N", 0.6667, 0.6667, 0.4762], ["N", 0.8333, 1.0, 0.4762], ["N", 0.6667, 0.1667, 0.4762], ["N", 0.8333, 0.5, 0.4762], ["N", 0.0, 0.8333, 0.4762], ["N", 1.0, 0.3333, 0.4762], ["Ga", 0.1667, 0.6667, 0.4343], ["Ga", 0.3333, 1.0, 0.4343], ["Ga", 0.1667, 0.1667, 0.4343], ["Ga", 0.3333, 0.5, 0.4343], ["Ga", 0.5, 0.8333, 0.4343], ["Ga", 0.5, 0.3333, 0.4343], ["Ga", 0.6667, 0.6667, 0.4343], ["Ga", 0.8333, 1.0, 0.4343], ["Ga", 0.6667, 0.1667, 0.4343], ["Ga", 0.8333, 0.5, 0.4343], ["Ga", 0.0, 0.8333, 0.4343], ["Ga", 1.0, 0.3333, 0.4343], ["N", 0.0, 0.5, 0.4206], ["N", 0.1667, 0.8333, 0.4206], ["N", 0.0, 0.0, 0.4206], ["N", 0.1667, 0.3333, 0.4206], ["N", 0.3333, 0.6667, 0.4206], ["N", 0.3333, 0.1667, 0.4206], ["N", 0.5, 0.5, 0.4206], ["N", 0.6667, 0.8333, 0.4206], ["N", 0.5, 0.0, 0.4206], ["N", 0.6667, 0.3333, 0.4206], ["N", 0.8333, 0.6667, 0.4206], ["N", 0.8333, 0.1667, 0.4206], ["Ga", 0.0, 0.5, 0.3786], ["Ga", 0.1667, 0.8333, 0.3786], ["Ga", 0.0, 0.0, 0.3786], ["Ga", 0.1667, 0.3333, 0.3786], ["Ga", 0.3333, 0.6667, 0.3786], ["Ga", 0.3333, 0.1667, 0.3786], ["Ga", 0.5, 0.5, 0.3786], ["Ga", 0.6667, 0.8333, 0.3786], ["Ga", 0.5, 0.0, 0.3786], ["Ga", 0.6667, 0.3333, 0.3786], ["Ga", 0.8333, 0.6667, 0.3786], ["Ga", 0.8333, 0.1667, 0.3786], ["N", 0.1667, 0.6667, 0.3649], ["N", 0.3333, 1.0, 0.3649], ["N", 0.1667, 0.1667, 0.3649], ["N", 0.3333, 0.5, 0.3649], ["N", 0.5, 0.8333, 0.3649], ["N", 0.5, 0.3333, 0.3649], ["N", 0.6667, 0.6667, 0.3649], ["N", 0.8333, 1.0, 0.3649], ["N", 0.6667, 0.1667, 0.3649], ["N", 0.8333, 0.5, 0.3649], ["N", 0.0, 0.8333, 0.3649], ["N", 1.0, 0.3333, 0.3649], ["H", 0.3333, 1.0, 0.3431], ["H", 0.1667, 0.1667, 0.3431], ["H", 0.3333, 0.5, 0.3431], ["H", 0.5, 0.8333, 0.3431], ["H", 0.6667, 0.6667, 0.3431], ["H", 0.6667, 0.1667, 0.3431], ["H", 0.8333, 0.5, 0.3431], ["H", 0.0, 0.8333, 0.3431], ["H", 1.0, 0.3333, 0.3431], ["Ga", 0.9997, 0.4983, 0.0064], ["Ga", 0.1613, 0.8348, 0.9956], ["Ga", 0.0055, 0.0034, 0.9967], ["Ga", 0.1738, 0.3381, 0.9993], ["Ga", 0.3344, 0.6704, 0.9998], ["Ga", 0.3338, 0.1649, 0.9975], ["Ga", 0.5, 0.5011, 0.0019], ["Ga", 0.6646, 0.8384, 0.0056], ["Ga", 0.5057, 0.9995, 0.0017], ["Ga", 0.6678, 0.3314, 0.9994], ["Ga", 0.833, 0.6668, 0.9982], ["Ga", 0.8319, 0.1709, 0.9983], ["N", 0.166, 0.6701, 0.0123], ["N", 0.3333, 0.9955, 0.0121], ["N", 0.1696, 0.1692, 0.0131], ["N", 0.3353, 0.5052, 0.0143], ["N", 0.4962, 0.8292, 0.0165], ["N", 0.5009, 0.3326, 0.0132], ["N", 0.6688, 0.6709, 0.0137], ["N", 0.8364, 0.0044, 0.012], ["N", 0.6692, 0.1694, 0.0146], ["N", 0.8333, 0.5004, 0.014], ["N", 0.9976, 0.8344, 0.0125], ["N", 0.004, 0.3338, 0.0142], ["Ga", 0.1682, 0.6696, 0.0554], ["Ga", 0.3326, 0.9993, 0.0544], ["Ga", 0.1675, 0.1669, 0.0547], ["Ga", 0.333, 0.5005, 0.0557], ["Ga", 0.4986, 0.8326, 0.0573], ["Ga", 0.4993, 0.3317, 0.0551], ["Ga", 0.6674, 0.6665, 0.0559], ["Ga", 0.8362, 0.0024, 0.0552], ["Ga", 0.6674, 0.1675, 0.0558], ["Ga", 0.8317, 0.4999, 0.056], ["Ga", 0.9999, 0.834, 0.0543], ["Ga", 0.0009, 0.332, 0.056], ["N", 0.0, 0.5, 0.0694], ["N", 0.1667, 0.8333, 0.0694], ["N", 0.0, 0.0, 0.0694], ["N", 0.1667, 0.3333, 0.0694], ["N", 0.3333, 0.6667, 0.0694], ["N", 0.3333, 0.1667, 0.0694], ["N", 0.5, 0.5, 0.0694], ["N", 0.6667, 0.8333, 0.0694], ["N", 0.5, 0.0, 0.0694], ["N", 0.6667, 0.3333, 0.0694], ["N", 0.8333, 0.6667, 0.0694], ["N", 0.8333, 0.1667, 0.0694], ["Ga", 0.0, 0.5, 0.1113], ["Ga", 0.1667, 0.8333, 0.1113], ["Ga", 0.0, 0.0, 0.1113], ["Ga", 0.1667, 0.3333, 0.1113], ["Ga", 0.3333, 0.6667, 0.1113], ["Ga", 0.3333, 0.1667, 0.1113], ["Ga", 0.5, 0.5, 0.1113], ["Ga", 0.6667, 0.8333, 0.1113], ["Ga", 0.5, 0.0, 0.1113], ["Ga", 0.6667, 0.3333, 0.1113], ["Ga", 0.8333, 0.6667, 0.1113], ["Ga", 0.8333, 0.1667, 0.1113], ["N", 0.1667, 0.6667, 0.125], ["N", 0.3333, 1.0, 0.125], ["N", 0.1667, 0.1667, 0.125], ["N", 0.3333, 0.5, 0.125], ["N", 0.5, 0.8333, 0.125], ["N", 0.5, 0.3333, 0.125], ["N", 0.6667, 0.6667, 0.125], ["N", 0.8333, 1.0, 0.125], ["N", 0.6667, 0.1667, 0.125], ["N", 0.8333, 0.5, 0.125], ["N", 0.0, 0.8333, 0.125], ["N", 1.0, 0.3333, 0.125], ["Ga", 0.1667, 0.6667, 0.167], ["Ga", 0.3333, 1.0, 0.167], ["Ga", 0.1667, 0.1667, 0.167], ["Ga", 0.3333, 0.5, 0.167], ["Ga", 0.5, 0.8333, 0.167], ["Ga", 0.5, 0.3333, 0.167], ["Ga", 0.6667, 0.6667, 0.167], ["Ga", 0.8333, 1.0, 0.167], ["Ga", 0.6667, 0.1667, 0.167], ["Ga", 0.8333, 0.5, 0.167], ["Ga", 0.0, 0.8333, 0.167], ["Ga", 1.0, 0.3333, 0.167], ["N", 0.0, 0.5, 0.1807], ["N", 0.1667, 0.8333, 0.1807], ["N", 0.0, 0.0, 0.1807], ["N", 0.1667, 0.3333, 0.1807], ["N", 0.3333, 0.6667, 0.1807], ["N", 0.3333, 0.1667, 0.1807], ["N", 0.5, 0.5, 0.1807], ["N", 0.6667, 0.8333, 0.1807], ["N", 0.5, 0.0, 0.1807], ["N", 0.6667, 0.3333, 0.1807], ["N", 0.8333, 0.6667, 0.1807], ["N", 0.8333, 0.1667, 0.1807], ["Ga", 0.0, 0.5, 0.2226], ["Ga", 0.1667, 0.8333, 0.2226], ["Ga", 0.0, 0.0, 0.2226], ["Ga", 0.1667, 0.3333, 0.2226], ["Ga", 0.3333, 0.6667, 0.2226], ["Ga", 0.3333, 0.1667, 0.2226], ["Ga", 0.5, 0.5, 0.2226], ["Ga", 0.6667, 0.8333, 0.2226], ["Ga", 0.5, 0.0, 0.2226], ["Ga", 0.6667, 0.3333, 0.2226], ["Ga", 0.8333, 0.6667, 0.2226], ["Ga", 0.8333, 0.1667, 0.2226], ["N", 0.1667, 0.6667, 0.2363], ["N", 0.3333, 1.0, 0.2363], ["N", 0.1667, 0.1667, 0.2363], ["N", 0.3333, 0.5, 0.2363], ["N", 0.5, 0.8333, 0.2363], ["N", 0.5, 0.3333, 0.2363], ["N", 0.6667, 0.6667, 0.2363], ["N", 0.8333, 1.0, 0.2363], ["N", 0.6667, 0.1667, 0.2363], ["N", 0.8333, 0.5, 0.2363], ["N", 0.0, 0.8333, 0.2363], ["N", 1.0, 0.3333, 0.2363], ["H", 0.3333, 1.0, 0.2582], ["H", 0.1667, 0.1667, 0.2582], ["H", 0.3333, 0.5, 0.2582], ["H", 0.5, 0.8333, 0.2582], ["H", 0.6667, 0.6667, 0.2582], ["H", 0.6667, 0.1667, 0.2582], ["H", 0.8333, 0.5, 0.2582], ["H", 0.0, 0.8333, 0.2582], ["H", 1.0, 0.3333, 0.2582], ["Zr", 0.4002, 0.7199, 0.7913], ["Zr", 0.9834, 0.7942, 0.8589], ["O", 0.1526, 0.6313, 0.7048], ["O", 0.3057, 0.4409, 0.7411], ["O", 0.1693, 0.3197, 0.6403], ["O", 0.0281, 0.029, 0.9579], ["O", 0.3508, 0.9457, 0.9178], ["O", 0.5646, 0.5004, 0.7451], ["O", 0.8704, 0.2181, 0.9609], ["O", 0.7154, 0.6348, 0.7965], ["O", 0.1222, 0.8258, 0.9571], ["Zr", 0.2878, 0.3195, 0.8855], ["O", 0.444, 0.7237, 0.748], ["Zr", 0.4904, 0.1669, 0.7153], ["O", 0.0085, 0.3156, 0.6928], ["O", 0.792, 0.9068, 0.8848], ["Zr", 0.1813, 0.0086, 0.9308], ["O", 0.8285, 0.1474, 0.6407], ["O", 0.2049, 0.2379, 0.7946], ["O", 0.351, 0.6922, 0.9602], ["O", 0.533, 0.6492, 0.8529], ["O", 0.6342, 0.3236, 0.9067], ["Zr", 0.8684, 0.2995, 0.7788], ["O", 0.5029, 0.3328, 0.689], ["O", 0.985, 0.6063, 0.8571], ["Zr", 0.5227, 0.1909, 0.8179], ["O", 0.5363, 0.3617, 0.7939], ["Mg", 0.7642, 0.8145, 0.7807], ["Zr", 0.6923, 0.4811, 0.668], ["O", 0.1022, 0.2977, 0.8604], ["Zr", 0.0585, 0.6434, 0.7434], ["Zr", 0.6436, 0.9927, 0.6674], ["Zr", 0.4837, 0.1215, 0.8934], ["O", 0.2295, 0.5865, 0.8204], ["O", 0.8776, 0.6512, 0.7421], ["Zr", 0.1094, 0.0227, 0.8063], ["O", 0.0092, 0.31, 0.8046], ["O", 0.4673, 0.4659, 0.9088], ["Mg", 0.0353, 0.4137, 0.8868], ["Zr", 0.3573, 0.5347, 0.9368], ["O", 0.5516, 0.8273, 0.6954], ["O", 0.5771, 0.973, 0.9684], ["O", 0.0485, 0.8418, 0.9006], ["O", 0.6906, 0.2114, 0.8016], ["O", 0.1947, 0.3671, 0.9603], ["O", 0.1387, 0.8597, 0.7451], ["Mg", 0.0294, 0.1992, 0.942], ["O", 0.3341, 0.022, 0.6929], ["O", 0.8269, 0.4614, 0.6924], ["O", 0.9954, 0.8677, 0.693], ["O", 0.7512, 0.6023, 0.9062], ["Zr", 0.6369, 0.9359, 0.7436], ["O", 0.3333, 0.6701, 0.6411], ["Mg", 0.9572, 0.8584, 0.7363], ["O", 0.1672, 0.8327, 0.6431], ["Zr", 0.5102, 0.6208, 0.7224], ["Zr", 0.3184, 0.942, 0.768], ["O", 0.5111, 0.9876, 0.6399], ["O", 0.2112, 0.7087, 0.7734], ["O", 0.9661, 0.9401, 0.7772], ["Zr", 0.7916, 0.2744, 0.9256], ["O", 0.6638, 0.8289, 0.6415], ["O", 0.3235, 0.1389, 0.9592], ["O", 0.6217, 0.3793, 0.8455], ["Zr", 0.8371, 0.3088, 0.7124], ["O", 0.4096, 0.5193, 0.7988], ["O", 0.3606, 0.5147, 0.6888], ["O", 0.835, 0.0054, 0.6851], ["O", 0.4921, 0.4923, 0.6404], ["O", 0.6247, 0.8698, 0.7849], ["O", 0.9135, 0.5125, 0.7858], ["O", 0.2244, 0.4569, 0.9044], ["O", 0.8293, 0.3181, 0.8743], ["O", 0.8188, 0.6679, 0.6426], ["O", 0.7295, 0.8146, 0.7378], ["O", 0.7997, 0.142, 0.7474], ["Zr", 0.1771, 0.9977, 0.6695], ["O", 0.3706, 0.1781, 0.746], ["Zr", 0.4844, 0.887, 0.9328], ["O", 0.4152, 0.9013, 0.8001], ["O", 0.0849, 0.8289, 0.8209], ["Zr", 0.5705, 0.5236, 0.8264], ["Mg", 0.4934, 0.6638, 0.6606], ["O", 0.3582, 0.362, 0.8464], ["Zr", 0.7293, 0.5005, 0.7664], ["O", 0.5169, 0.734, 0.9161], ["Mg", 0.0775, 0.6377, 0.8146], ["Zr", 0.2036, 0.3923, 0.821], ["Zr", 0.3716, 0.3432, 0.7662], ["Zr", 0.3413, 0.3383, 0.6666], ["O", 0.6769, 0.3301, 0.9602], ["O", 0.4847, 0.0056, 0.7422], ["O", 0.9338, 0.2245, 0.9086], ["Zr", 0.9977, 0.1757, 0.665], ["O", 0.1688, 0.1717, 0.6857], ["O", 0.6694, 0.3521, 0.6385], ["O", 0.9236, 0.4864, 0.9182], ["O", 0.3331, 0.1686, 0.8996], ["O", 0.3171, 0.0745, 0.7995], ["O", 0.4725, 0.0795, 0.8537], ["Zr", 0.7869, 0.468, 0.8735], ["Mg", 0.9605, 0.6824, 0.9304], ["Zr", 0.9521, 0.0983, 0.8782], ["O", 0.9952, 0.9895, 0.642], ["O", 0.999, 0.4252, 0.7423], ["Zr", 0.8221, 0.8233, 0.6702], ["O", 0.7753, 0.6642, 0.8546], ["O", 0.6252, 0.072, 0.913], ["Zr", 0.1722, 0.6653, 0.6618], ["O", 0.8042, 0.6256, 0.9602], ["O", 0.6551, 0.6457, 0.6869], ["O", 0.3118, 0.1621, 0.641], ["O", 0.1014, 0.1318, 0.9059], ["O", 0.6569, 0.1432, 0.6958], ["Mg", 0.1719, 0.4554, 0.716], ["O", 0.0224, 0.0069, 0.8463], ["Zr", 0.6332, 0.4666, 0.9374], ["O", 0.5016, 0.5067, 0.9626], ["O", 0.0236, 0.521, 0.6407], ["O", 0.7032, 0.3274, 0.7434], ["Zr", 0.6483, 0.7051, 0.8866]]}, "definitions": "The barrier for holes is the channel's valence edge less the insulator's, and that for electrons is the insulator's conduction edge less the channel's. By our own rule, the glass's valence edge passes over one filled level for every 20 anions, which in oxides usually puts it 0.2 to 0.7 eV under the highest, and with nitrogen can put it further. Its conduction edge passes over up to as many empty levels that are spread over fewer than ten atoms.", "run_times": ["r²SCAN and HSE06 on the channel's crystal (4 atoms): 11 s on 16 vCPUs (Intel Xeon).", "melt, quench and vibrations of the glass with PET-MAD, 6 runs (98 atoms): 1,348 to 2,539 s each on 4 vCPUs (AMD EPYC).", "r²SCAN relaxation of the glass in the DFT code, 6 runs (98 atoms): 128 to 372 s each on 16 vCPUs (AMD EPYC, Intel Xeon).", "levels of the glass in the DFT code, once with HSE06 and twice with dielectric-dependent PBE0, 6 runs (98 atoms): 221 to 658 s each on 16 vCPUs (AMD EPYC, Intel Xeon).", "melt and quench of the insulator on the channel with PET-MAD, 10 runs (289 atoms): 617 to 16,300 s each on 16 vCPUs (AMD EPYC, Intel Xeon).", "r²SCAN relaxation of the stack in the DFT code, 10 runs (379 atoms): 373 to 605 s each on 16 vCPUs (AMD EPYC, Intel Xeon)."]}